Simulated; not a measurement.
{"formula": "HgPbP14", "space_group": "Pnma", "property": "spin–orbit splittings at the band edges", "method": {"name": "r²SCAN with spin–orbit coupling", "program": "dft", "known_error": "In our tests on 11 semiconductors with no atom heavier than tellurium, r²SCAN's split-off energies were typically 5% under the measured ones (in Carrier and Wei, arXiv:cond-mat/0403409), while its gaps are usually too narrow, and its spin splittings have had only one test against measurement (Sakano et al., arXiv:1205.3005)."}, "notes": ["The bands, and so the gap, were made self-consistent with spin–orbit coupling, with no atom moved.", "The crystal has an inversion, which with time reversal keeps every level twofold, so no band's spins are split.", "Coordinates of k are in the reciprocal axes of the conventional cell."], "caution": "The crystal's structure or ground state is in some doubt; see the notes after the results.", "values": {"r²SCAN_gap_without_the_coupling_eV": 1.57, "r²SCAN_gap_with_the_coupling_eV": 1.54, "valence_top_at": "Γ", "conduction_bottom_at": "near k = (0.08, 0, 0.25)", "valence_spin_splitting_meV": 0, "valence_spin_splitting_coefficient_α_eV_Å": 0, "conduction_spin_splitting_meV": 0, "conduction_spin_splitting_coefficient_α_eV_Å": 0}, "structure": {"cell": {"a": 13.229, "b": 9.874, "c": 11.041}, "sites": [["Hg", "4c", 0.1851, 0.25, -0.0004], ["Pb", "4c", 0.3256, 0.25, 0.5917], ["P", "4c", 0.0279, 0.25, 0.8395], ["P", "4c", 0.0887, 0.25, 0.3936], ["P", "4c", 0.3276, 0.25, 0.8464], ["P", "4c", 0.4502, 0.25, 0.2233], ["P", "8d", 0.0249, 0.5766, 0.8472], ["P", "8d", 0.0799, 0.5784, 0.4107], ["P", "8d", 0.0598, 0.0831, 0.7128], ["P", "8d", 0.1387, 0.0484, 0.1357], ["P", "8d", 0.1788, 0.0771, 0.326]], "relaxed_in": "r²SCAN", "starting_structure": "a measured one from the Crystallography Open Database"}, "ground_state": {"method": "r²SCAN", "program": "dft", "energy_above_hull_meV_per_atom": 0, "magnetic_order": "none"}, "notes_on_the_results": {"notes": ["Without the coupling, neither edge is a threefold level that lies clear of the other bands, so no split-off energy is given.", "The remaining notes are on the crystal's structure and ground state.", "The crystal's relaxation moved far from the starting structure.", "Its volume ends 6% larger than in the measured structure from which it began, which is beyond the usual error.", "Spin–orbit coupling narrows the gap in r²SCAN little, if at all. In our tests on such compounds of Pb, Bi or Po, that gap was typically 20 to 30% narrower than HSE06's, which may itself be too wide."]}, "run_times": {"this_property": ["r²SCAN+SOC single point with band energies (64 atoms, 8 k-points, with a search for the band edges over many further k-points): 75 s on 16 vCPUs (AMD EPYC)."]}}